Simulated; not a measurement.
{"material": "amorphous Sb₂₄In₁₈Se₅₈", "family": "infrared chalcogenide glasses", "design": {"base": "Se", "second": "Sb", "second_percent": 24, "third": "In", "third_percent": 18, "fourth": null, "fourth_percent": 0}, "nominal_atomic_percent": {"In": 18.0, "Sb": 24.0, "Se": 58.0}, "method": "One cell of this glass, which learned potentials quenched from the melt and DFT then relaxed. One cell's values scatter about the glass's. The melts were cooled under a load, which was chosen to bring six trial glasses near their measured densities. So fast a quench leaves more disorder than a real glass has, and the composition may really crystallise or unmix. VASP then calculated the cells in r²SCAN+rVV10 at one k-point, without spin. A cell counts as relaxed if no force is over 0.15 eV/Å. A learned potential proposes how the ions follow a strain or a field, and directions in which it slides are pinned. That can leave one cell's modulus a fifth too high. The moduli are Voigt's averages, an upper bound. Neighbours are counted within 0.4 Å of the sum of their covalent radii but not across four-membered rings, and their means are over the atoms. The mean bond length averages each kind of bond's median. The formation energy is from the elements' crystals and molecules, whose runs had their own cutoff and k-meshes, with no correction. The electrons' responses are plain r²SCAN's. The spectrum is of independent electrons on a finer mesh, with the empty bands raised by HSE06's shift. Tauc's line is fitted where α is 100,000 to 400,000 per cm. The index is at 1550 nm, from that spectrum alone. The index leaves out the defects' absorption, below the Tauc gap or under 0.25 eV in r²SCAN. A nearly gapless cell's index can be a fifth from the others'.", "check_against_measurements": {"summary": "Against measurements on chalcogenide films and glasses, this method's mean error, and its root-mean-square error in a change, were: density 3% low and 4% (32 cases, and 1 with no value); Young's modulus 14% low and 20% (32 cases); index 7% high and 11% (18 cases); dielectric constant κ 4% high and 24% (8 cases, and 2 with no value); Tauc gap 22% low and 29% (27 cases). Over amorphous materials of all sorts, they were 1% high and 2% for 50 bond lengths, and 1% high and 13% for 53 coordination numbers. Between like materials the Tauc gap did no better than predicting no change. There were too few cases to judge dielectric constant κ. No formation energy or thermal conductivity was compared.", "properties": {"density": {"bar": "met", "least_change_taken_as_resolved": "10%"}, "Young's modulus": {"bar": "missed, with an error in a change of 20%, against a bar of 13% and 44% for predicting no change", "least_change_taken_as_resolved": "22%"}, "refractive index": {"bar": "missed, with an error in a change of 11%, against a bar of 3.5% and 22% for predicting no change", "least_change_taken_as_resolved": "13%"}, "mean bond length": {"bar": "missed, with an error in a change of 2.7% among films, against a bar of 2% and 22% for predicting no change", "least_change_taken_as_resolved": "4%"}, "mean coordination number": {"bar": "missed, with an error in a change of 13% (15% among films), against a bar of 10% and 69% for predicting no change", "least_change_taken_as_resolved": "17%"}}, "failed": {"Tauc gap, between like materials": "an error in a change of 29%, against a bar of 9% and 24% for predicting no change"}}, "atoms_in_the_cell": {"In": 18, "Sb": 24, "Se": 58}, "density_g_per_cm3": 5.358, "youngs_modulus_gpa": 27.257, "mean_coordination": 3.08, "mean_bond_length_angstrom": 2.665, "formation_energy_ev_per_atom": -0.35, "static_dielectric_constant": 29.538, "refractive_index": 3.108, "tauc_gap_ev": 1.441, "bulk_modulus_gpa": 21.958, "shear_modulus_gpa": 10.539, "electronic_dielectric_constant": 10.034, "hse06_gap_between_levels_at_gamma_ev": 0.716, "failures": [], "structure_from_the_learned_potential": {"cubic_cell_side_angstrom": 14.341, "positions_angstrom": {"In": [[7.238, 2.43, 13.771], [5.703, 11.144, 10.475], [13.189, 10.396, 11.03], [2.059, 1.677, 6.563], [4.385, 14.168, 0.487], [14.215, 0.936, 0.602], [3.678, 8.821, 7.203], [10.974, 2.347, 11.855], [6.754, 6.12, 0.604], [1.24, 11.82, 0.281], [12.58, 6.704, 9.8], [8.501, 5.092, 10.822], [13.961, 0.193, 11.208], [6.468, 3.079, 2.885], [2.717, 5.062, 5.299], [9.732, 6.338, 3.242], [7.923, 14.256, 2.196], [10.782, 10.299, 4.581]], "Sb": [[11.136, 12.493, 7.504], [5.056, 7.754, 3.698], [9.156, 10.542, 10.353], [4.604, 0.183, 9.368], [13.931, 10.182, 6.998], [6.818, 0.76, 6.305], [12.76, 4.925, 0.165], [10.645, 8.416, 0.47], [0.053, 6.924, 13.136], [9.502, 14.016, 9.354], [2.18, 11.039, 9.842], [14.136, 3.414, 8.58], [14.224, 11.651, 3.62], [8.887, 13.353, 12.924], [10.915, 0.1, 5.368], [10.4, 4.709, 6.811], [1.353, 7.05, 2.389], [4.666, 5.749, 10.898], [14.044, 3.412, 3.866], [2.186, 3.13, 12.237], [6.899, 9.745, 5.161], [3.945, 11.634, 3.606], [4.279, 8.787, 13.176], [7.848, 7.671, 8.017]], "Se": [[7.411, 10.487, 12.273], [1.25, 8.453, 7.992], [8.847, 1.629, 7.711], [10.943, 11.388, 12.031], [3.312, 6.422, 13.116], [3.821, 11.59, 0.607], [6.428, 11.102, 3.049], [6.219, 0.139, 13.029], [4.691, 8.889, 9.71], [9.448, 7.936, 10.088], [12.207, 8.112, 12.364], [8.269, 2.553, 11.405], [10.808, 4.193, 4.326], [12.902, 8.904, 4.998], [6.659, 12.894, 8.807], [12.247, 9.222, 8.79], [1.767, 1.407, 10.336], [12.351, 7.099, 1.927], [12.92, 5.517, 7.367], [3.208, 13.831, 7.275], [9.256, 8.953, 2.933], [13.603, 2.613, 12.864], [2.325, 4.016, 7.833], [13.978, 10.194, 1.522], [2.36, 2.614, 4.118], [12.666, 1.695, 2.519], [13.676, 13.179, 13.432], [7.079, 5.808, 3.336], [8.499, 13.659, 4.72], [10.648, 0.675, 13.802], [13.776, 1.696, 6.634], [9.431, 6.047, 0.445], [3.624, 5.765, 2.665], [6.444, 3.146, 5.481], [4.713, 3.205, 11.348], [0.565, 5.99, 10.759], [1.315, 9.974, 12.06], [9.781, 7.16, 6.295], [11.88, 1.104, 9.729], [5.403, 0.443, 2.819], [2.48, 1.607, 0.108], [1.212, 13.571, 2.458], [0.618, 6.491, 4.793], [6.811, 6.511, 12.198], [0.651, 4.477, 1.514], [14.257, 12.433, 9.534], [8.753, 12.235, 0.892], [5.376, 3.856, 0.56], [5.808, 8.532, 0.903], [8.708, 2.358, 1.679], [4.739, 6.623, 6.19], [3.714, 12.809, 11.234], [11.623, 12.608, 3.485], [2.74, 9.32, 3.886], [4.899, 10.981, 6.319], [9.274, 10.795, 6.651], [11.05, 4.948, 11.209], [7.248, 5.226, 8.546]]}}, "structure_relaxed_by_dft": {"cubic_cell_side_angstrom": 14.367, "positions_angstrom": {"In": [[7.838, 2.254, 14.027], [5.622, 11.305, 10.524], [13.165, 10.367, 11.071], [2.094, 1.681, 6.405], [4.402, 14.266, 0.406], [14.216, 1.054, 0.584], [3.826, 8.829, 7.357], [10.915, 2.427, 11.716], [6.816, 6.054, 0.647], [1.167, 11.897, 0.149], [12.745, 6.632, 9.755], [8.429, 5.253, 10.849], [13.89, 0.224, 11.164], [6.361, 3.043, 3.027], [2.791, 5.061, 5.265], [9.914, 6.384, 3.301], [7.877, 14.095, 2.434], [10.925, 10.344, 4.633]], "Sb": [[11.102, 12.624, 7.623], [5.287, 7.712, 3.749], [9.092, 10.615, 10.412], [5.076, 0.555, 8.843], [14.139, 10.024, 7.071], [6.387, 0.876, 6.283], [12.791, 4.867, 0.197], [10.691, 8.428, 0.513], [0.037, 6.903, 13.216], [9.222, 14.153, 9.254], [2.176, 11.245, 10.034], [14.232, 3.29, 8.558], [14.316, 11.687, 3.61], [8.709, 13.326, 12.932], [10.598, 0.092, 5.401], [10.486, 4.738, 6.94], [1.626, 7.319, 2.341], [4.497, 5.865, 11.199], [14.081, 3.518, 3.792], [2.148, 3.073, 12.073], [6.847, 9.936, 5.11], [3.844, 11.683, 3.313], [3.534, 8.433, 14.083], [7.874, 7.763, 7.995]], "Se": [[7.356, 10.626, 12.344], [1.381, 8.243, 7.964], [8.783, 1.592, 7.374], [10.945, 11.435, 12.024], [3.282, 5.914, 13.52], [3.814, 11.663, 0.503], [6.348, 11.104, 2.886], [6.292, 0.265, 13.013], [5.082, 8.914, 9.668], [9.404, 8.044, 10.129], [12.221, 8.094, 12.411], [8.218, 2.715, 11.4], [10.79, 4.169, 4.439], [13.091, 8.923, 4.965], [6.742, 12.852, 8.608], [12.35, 9.148, 8.825], [1.726, 1.284, 10.245], [12.421, 7.133, 1.959], [13.052, 5.459, 7.342], [3.315, 13.912, 7.163], [9.332, 8.992, 3.011], [13.501, 2.678, 12.821], [2.382, 3.958, 7.776], [14.13, 10.165, 1.514], [2.305, 2.641, 3.975], [12.641, 1.78, 2.491], [13.561, 13.321, 13.443], [7.229, 5.778, 3.394], [8.556, 13.098, 4.731], [10.33, 0.938, 13.822], [13.837, 1.604, 6.63], [9.5, 6.05, 0.483], [3.77, 5.778, 2.692], [5.731, 3.271, 5.57], [4.661, 3.265, 11.256], [0.655, 5.998, 10.859], [1.202, 10.078, 12.181], [9.924, 7.179, 6.383], [11.845, 1.121, 9.653], [5.307, 0.382, 2.81], [2.474, 1.655, 14.353], [1.184, 13.648, 2.342], [0.716, 6.495, 4.715], [6.759, 6.637, 12.31], [0.66, 4.474, 1.469], [14.26, 12.45, 9.55], [8.848, 12.277, 0.866], [5.709, 3.677, 0.504], [5.795, 8.465, 0.976], [8.747, 2.209, 2.248], [4.817, 6.642, 6.212], [3.708, 12.893, 11.287], [11.82, 12.59, 3.545], [2.868, 9.242, 3.855], [4.762, 11.015, 6.22], [9.568, 10.688, 6.852], [11.034, 5.052, 11.09], [7.273, 5.329, 8.526]]}}, "run_times": ["melt and quench on a learned NEP in LAMMPS, and an anneal on PET-MAD-S 1.6, 6 runs (100 atoms): 1,287 to 1,893 s each on 4 vCPUs (AMD EPYC).", "r²SCAN+rVV10 relaxation in VASP, 4 runs (100 atoms): 675 to 1,967 s each on 16 vCPUs (AMD EPYC, Intel Xeon).", "r²SCAN response to a field in VASP, 2 runs (100 atoms): 2,423 to 3,389 s each on 16 vCPUs (AMD EPYC, Intel Xeon).", "r²SCAN+rVV10 force constants in VASP, 2 runs (100 atoms): 573 to 790 s each on 16 vCPUs (AMD EPYC).", "r²SCAN+rVV10 elastic constants in VASP, 4 runs (100 atoms): 448 to 897 s each on 16 vCPUs (AMD EPYC).", "HSE06 levels in VASP, 2 runs (100 atoms): 237 to 289 s each on 16 vCPUs (AMD EPYC).", "r²SCAN optical spectrum in VASP, 2 runs (100 atoms): 481 to 578 s each on 16 vCPUs (AMD EPYC, Intel Xeon)."]}